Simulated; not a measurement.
{"defect": "a vacancy of O", "place": "9.7 Å from the electrode's outer plane at interface 1, in the monoclinic HfO₂", "stack": "monoclinic HfO₂(010) between W(110) electrodes", "series": ["A vacancy of O (3-fold in the interior), in a stack of monoclinic HfO₂(010) between W(110) electrodes, by its depth"], "model": "The clean cell has 243 atoms and an area of 107 Å², with sides of 10.6 and 10.2 Å. It repeats the electrode and the oxide with no vacuum, so it's a shorted capacitor with two interfaces, whose outer planes of metal are 21.1 Å apart. The electrode is 5 atomic planes of bcc W(110). It's strained by +1.9% and −1.6% in the plane, to fit the oxide, which has r²SCAN's lattice. The oxide has its exact formula, with no further oxygen for the electrode. From interface 1 to 2, its planes of 8 cations have 8, 16, 16, 16, 16, 16, 16 and 8 O atoms before, between and after them. The learned potential PET-MAD annealed its faces from 2200 K, with springs that kept the electrode whole and the layers from mixing. r²SCAN took the lowest of 3 such stacks, tried 14 local disturbances on it (none of the last round lowered it by over 0.06 eV), and relaxed its atoms and period. It is one model, and a real interface has many structures.", "method": "Plane-wave PAW DFT, with waves that fade out about a cutoff of 510 eV and end at 561, a shifted 2×2×1 k-mesh and 0.2 eV of Gaussian smearing, extrapolated to none. The meta-GGA r²SCAN and the screened hybrid HSE06 each relaxed all the atoms, and the meta-GGA LAK is a single point on r²SCAN's structures. Each functional's last run had a search for lower electronic states, and a free spin unless a note says otherwise. A hybrid gives the oxide the widest gap of these, and is the least suited to the metal. The learned potential PET-MAD relaxed 9 starts at this site. r²SCAN relaxed 1 of the resulting forms and the unrelaxed site, and then the lowest with its ions moved as for a higher and a lower charge. HSE06 began from r²SCAN's lowest, from any near rival of another charge, from the unrelaxed site, and with those moves if a level lay near the Fermi level. Before r²SCAN's lowest form was chosen, another learned potential relaxed 64 distortions of the best so far, which gave no new form to try. The lattice is the clean stack's. Every formation energy includes r²SCAN's step to a 4×4×1 mesh, which is +0.00 eV. The oxide's band edges are its bulk's in the same functional, lined up by the potential at its inner atoms. The cell is neutral, so any charge on the defect comes from the electrodes, whose Fermi level sets it. Every value is for this cell's 9.4 × 10¹³ defects per cm², with no correction to a lone defect. Inside the oxide that density favours smaller charges, lowers a positive defect's levels and raises a negative one's. No value has vibrations or temperature.", "known_errors": "Against 10 measured barriers for electrons, in stacks with stoichiometric interfaces, HSE06 was 1.34 eV off on average (42% of their size), mostly too low. That failed our check, as it did no better between like cases than predicting no change. Against 8 measured barriers for electrons, in stacks with oxidised interfaces, HSE06 was 0.80 eV off on average (25% of their size), mostly too low. That failed our check, as it did no better between like cases than predicting no change. A defect's shift of the barrier had the measured sign in 9 of 9 cases in HSE06, as a median over sites, though 7 of those medians were under 0.1 eV. No formation energy or size of a shift was checked. Where this model's barriers differ from a real gate's, a defect inside the oxide can take another charge there, and its energy differs by about its charge times that. In r²SCAN, doubling the cell's area (at one k-point) lowered the formation energies of charged defects inside the oxide by 0.07 to 0.21 eV in HfO₂ (four cases, averaging 3.5% of their mean size) and by 0.4 to 0.5 eV in SiO₂ (three, 23%). It moved two in amorphous Al₂O₃ by −0.1 and +0.7 eV, the second of which had rebuilt the small cell's glass, and two at an interface by up to 0.06 eV. A harder search, from other random starts, agreed within 0.02 eV in 22 of 23 sampled cases, and lowered one O vacancy in a glass by 1.4 eV (23%). Both used only PET-MAD. Further starts from another learned potential lowered 5 of 50 cases by over 0.1 eV, by a median of 0.4 eV (19%) and up to 4.8, and the method says whether this case had those. No search annealed, so a lower form can still be missed, above all in a glass.", "notes": ["In LAK charge +1 is as low, within 0.01 eV, and may well be the lower for a lone defect.", "In r²SCAN charge 0 is only 0.02 eV higher."], "conventions": "A formation energy exchanges atoms with O₂ molecules. Edges and peaks count from the Fermi level, and the near atoms' places from the defect, with z rising through the oxide from interface 1 to 2. The barrier runs from the Fermi level to the oxide's conduction edge, and HSE06's is for its own relaxed stack. The bands' shift fades towards a far electrode because the two are shorted. A peak is one in the density of Kohn–Sham states on the oxide's atoms near the defect, between −5 and +2.8 eV, and isn't a charge transition level. An orbital of both spins that lay wholly on those atoms would count as two states. The defect's charge state counts from the clean site, and is inferred from the count of electrons, the spin and the electrode's gain of Bader electrons, where those agree. Other charge states are given if they were found within 0.7 eV in r²SCAN, or 0.35 in HSE06. The electrode's gain is a tenth to four fifths of the charge, since the oxide's polarisation offsets part of it, and its outer layer can take part. The energy of moving this site's O atom elsewhere is the vacancy's formation energy plus that of the O in its new place, in a separate cell with r²SCAN's structure, so the two don't interact. A negative scavenging energy means that the electrode's interior would take it. An O that is added at the interface often takes another's site and pushes that one along it or into the oxide, so its energy depends on this model's structure.", "the_site_in_the_clean_stack_in_r²SCAN": [{"atom": "O155", "bonds_angstrom": ["Hf 2.03", "Hf 2.06", "Hf 2.14"], "bader_charge": -1.34}], "formation_energy_eV": {"HSE06": 6.45, "LAK": 6.76, "r²SCAN": 6.82}, "inferred_charge_state": {"HSE06": "+1", "LAK": "0", "r²SCAN": "+1"}, "other_charge_states_found_eV_higher": {"HSE06": {"0": 0.1}, "LAK": {"+1": 0.01}, "r²SCAN": {"0": 0.02}}, "scavenging_energies_eV": {"between the electrode's inner atoms": {"HSE06": 7.11, "LAK": 7.56, "r²SCAN": 7.11}}, "moving_its_O_to_the_nearer_interface_eV": {"HSE06": 1.67, "LAK": 1.89, "r²SCAN": 1.75}, "electron_barrier_of_the_clean_interface_eV": {"HSE06": 1.44, "LAK": 1.17, "r²SCAN": 1.04}, "agreement_of_the_functionals": {"formation_energy": "the same sign in all, with a spread of 0.37 eV, or 6% of its mean size"}, "relaxed_structure": {"HSE06": {"bonds_angstrom": {"Hf139": {"O131": 2.04, "O123": 2.1, "O143": 2.11, "O127": 2.14, "O145": 2.15, "O149": 2.15}, "Hf163": {"O179": 2.01, "O173": 2.09, "O166": 2.09, "O151": 2.11, "O169": 2.19, "O147": 2.26}, "Hf158": {"O166": 2.03, "O142": 2.04, "O170": 2.06, "O145": 2.12, "O148": 2.22, "O175": 2.22}}, "distances_across_the_vacancy_angstrom": {"Hf163–Hf158": {"now": 3.44, "clean": 3.31}, "Hf139–Hf158": {"now": 3.56, "clean": 3.41}, "Hf139–Hf163": {"now": 4.11, "clean": 3.91}}, "largest_move_of_a_host_atom_angstrom": {"within 5 Å": 0.17, "beyond": 0.41}, "near_atoms_angstrom": {"Hf139": [0.9, -1.1, -1.58], "Hf163": [-0.03, 1.83, 1.15], "Hf158": [-1.82, -1.07, 0.71], "O145": [-0.54, -2.26, -0.49], "O166": [-1.69, 0.7, 1.71], "O143": [2.47, 0.03, -0.73], "O179": [0.93, 0.67, 2.48], "O131": [0.82, 0.69, -2.55], "O142": [-2.65, 0.01, -0.82], "O151": [1.23, 2.62, -0.36], "O175": [-0.39, -1.92, 2.18], "O147": [-1.39, 2.62, -0.47], "O149": [2.09, -2.45, -0.4], "Hf161": [0.85, -3.32, 1.11], "O127": [-0.41, -1.95, -3.05], "Hf135": [2.59, 1.76, -1.9], "O171": [2.27, -1.94, 2.12], "O148": [-3.2, -2.44, -0.37], "O173": [-1.23, 3.13, 2.24], "O169": [1.41, 3.15, 2.15], "O170": [-3.05, -1.93, 2.13], "O123": [2.21, -1.91, -3.02]}}, "r²SCAN": {"bonds_angstrom": {"Hf139": {"O131": 2.04, "O143": 2.11, "O123": 2.11, "O127": 2.14, "O145": 2.15, "O149": 2.15}, "Hf163": {"O179": 2.0, "O173": 2.09, "O166": 2.1, "O151": 2.11, "O169": 2.19, "O147": 2.26}, "Hf158": {"O166": 2.03, "O142": 2.04, "O170": 2.06, "O145": 2.13, "O175": 2.21, "O148": 2.22}}, "distances_across_the_vacancy_angstrom": {"Hf163–Hf158": {"now": 3.44, "clean": 3.31}, "Hf139–Hf158": {"now": 3.56, "clean": 3.41}, "Hf139–Hf163": {"now": 4.1, "clean": 3.91}}, "largest_move_of_a_host_atom_angstrom": {"within 5 Å": 0.17, "beyond": 0.06}}, "r²SCAN's other form, which is the lowest in LAK": {"bonds_angstrom": {"Hf139": {"O131": 2.05, "O143": 2.1, "O149": 2.16, "O145": 2.17, "O127": 2.19, "O123": 2.31}, "Hf163": {"O179": 2.01, "O166": 2.09, "O151": 2.13, "O173": 2.17, "O147": 2.27, "O169": 2.29}, "Hf158": {"O166": 2.02, "O142": 2.03, "O170": 2.13, "O145": 2.14, "O175": 2.26, "O148": 2.26}}, "distances_across_the_vacancy_angstrom": {"Hf163–Hf158": {"now": 3.29, "clean": 3.31}, "Hf139–Hf158": {"now": 3.35, "clean": 3.41}, "Hf139–Hf163": {"now": 3.81, "clean": 3.91}}, "largest_move_of_a_host_atom_angstrom": {"within 5 Å": 0.11, "beyond": 0.04}}}, "other_minima_without_the_electronic_search": {"HSE06": [{"eV_higher": 0.1}]}, "electrons": {"HSE06": {"oxide_edges_nearest_the_defect_in_the_clean_stack_eV": {"valence": -4.07, "conduction": 1.62}, "those_edges_as_the_layer_of_defects_shifts_them_eV": {"valence": -4.31, "conduction": 1.38}, "peaks_that_it_adds_in_that_gap": [{"eV": -1.28, "state": "filled", "states_on_the_near_atoms": 0.9, "mostly_on": ["Hf163", "Hf139", "Hf158"]}, {"eV": 0.83, "state": "empty", "states_on_the_near_atoms": 0.8, "mostly_on": ["Hf163", "Hf158", "Hf139"]}], "bader_electrons_gained_by_the_electrode": 0.27, "bader_charges": {"Hf139": 2.61, "Hf163": 2.51, "Hf158": 2.52}, "their_changes_from_the_clean_stack": {"Hf139": -0.16, "Hf163": -0.26, "Hf158": -0.25}, "spin_on_the_near_atoms_muB": 0.89, "shift_of_the_oxide's_bands_eV_by_distance_from_that_interface": {"4 Å": -0.05, "7 Å": -0.18, "11 Å": -0.24, "14 Å": -0.18, "17 Å": -0.08}}, "LAK": {"oxide_edges_nearest_the_defect_in_the_clean_stack_eV": {"valence": -3.44, "conduction": 1.36}, "those_edges_as_the_layer_of_defects_shifts_them_eV": {"valence": -3.44, "conduction": 1.36}, "peaks_that_it_adds_in_that_gap": [{"eV": -0.48, "state": "filled", "states_on_the_near_atoms": 1.8, "mostly_on": ["Hf139", "Hf163", "Hf158"]}], "bader_electrons_gained_by_the_electrode": 0.0, "bader_charges": {"Hf139": 2.27, "Hf163": 2.42, "Hf158": 2.36}, "their_changes_from_the_clean_stack": {"Hf139": -0.51, "Hf163": -0.36, "Hf158": -0.42}, "spin_on_the_near_atoms_muB": 0.0, "shift_of_the_oxide's_bands_eV_by_distance_from_that_interface": {"4 Å": 0.01, "7 Å": 0.0, "11 Å": 0.0, "14 Å": 0.0, "17 Å": 0.0}}, "r²SCAN": {"oxide_edges_nearest_the_defect_in_the_clean_stack_eV": {"valence": -3.36, "conduction": 1.22}, "those_edges_as_the_layer_of_defects_shifts_them_eV": {"valence": -3.64, "conduction": 0.94}, "peaks_that_it_adds_in_that_gap": [{"eV": -1.12, "state": "filled", "states_on_the_near_atoms": 0.9, "mostly_on": ["Hf163", "Hf139", "Hf158"]}, {"eV": 0.41, "state": "empty", "states_on_the_near_atoms": 0.8, "mostly_on": ["Hf163", "Hf139", "Hf158"]}], "bader_electrons_gained_by_the_electrode": 0.24, "bader_charges": {"Hf139": 2.55, "Hf163": 2.47, "Hf158": 2.49}, "their_changes_from_the_clean_stack": {"Hf139": -0.18, "Hf163": -0.25, "Hf158": -0.24}, "spin_on_the_near_atoms_muB": 0.88, "shift_of_the_oxide's_bands_eV_by_distance_from_that_interface": {"4 Å": -0.1, "7 Å": -0.24, "11 Å": -0.28, "14 Å": -0.2, "17 Å": -0.09}}}, "run_times": ["search of the defect's forms with the learned potential PET-MAD, 3 runs (242 to 244 atoms): 93 to 1,014 s each on 16 vCPUs (AMD EPYC, Intel Xeon).", "relaxation with r²SCAN, 14 runs (243 to 244 atoms): 144 to 548 s each on 16 vCPUs (AMD EPYC, Intel Xeon).", "single point with r²SCAN, 8 runs (242 to 244 atoms): 370 to 1,992 s each on 32 vCPUs (AMD EPYC, Intel Xeon).", "relaxation with r²SCAN, 4 runs (242 atoms): 806 to 2,592 s each on 32 vCPUs (AMD EPYC, Intel Xeon).", "relaxations with a learned potential, and not DFT, 3 runs (242 to 244 atoms): 8 to 11 s each on one shared H100.", "single point with r²SCAN (242 atoms): 115 s on one H200.", "single point with HSE06, 4 runs (243 to 244 atoms): 283 to 531 s each on one H200.", "relaxation with HSE06 (243 atoms): 44 s on one H200.", "relaxation with HSE06, 6 runs (242 to 243 atoms): 32 to 218 s each on one H100.", "single point with HSE06, 2 runs (242 atoms): 325 to 489 s each on one H100.", "single point with LAK, 5 runs (242 to 244 atoms): 2,945 to 8,758 s each on 32 vCPUs (AMD EPYC, Intel Xeon).", "survey of an interstitial's places with the learned potential PET-MAD, 2 runs (244 atoms): 114 to 199 s each on 16 vCPUs (AMD EPYC, Intel Xeon).", "single point with PBEsol, 3 runs (243 to 244 atoms): 478 to 894 s each on 32 vCPUs (AMD EPYC, Intel Xeon)."]}